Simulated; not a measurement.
{"formula": "C8H8N2O2", "space_group": "P-1", "property": "relaxed structure and formation energy", "method": {"name": "r²SCAN+rVV10", "program": "dft", "known_error": "On molecular and organic crystals with hydrogen in our tests, none with a Hubbard U, it put 14 formation energies 0.1 eV per atom below their measured enthalpies, and made volumes 5% too small, on average. Its competing phases and elements may have used any of our builds. Put on one zero, their energies agreed within 0.13 meV per atom in nine of ten, but about one magnetic run in fifty ended in another state."}, "notes": ["The hull is built from a list of measured and predicted phases of these elements, in the same method. Most of those were relaxed by a learned potential and then loosely by DFT, which in a few left the potential's cell as it was.", "The formation energy leaves out zero-point energy, which matters with so much hydrogen, and in our tests those of compounds rich in N–H bonds lay 0.06 to 0.19 eV per atom below their measured enthalpies.", "The cohesive energy is relative to free atoms, and not to free molecules.", "An organic compound can lie far above the hull and still keep, since its bonds change only over high barriers.", "The groups are judged by their atoms' distances, and leave out bonds to metals.", "A label such as C1 counts that element's sites, in the structure's order.", "The formation energy is relative to graphite, H₂ molecules, O₂ molecules and N₂ molecules.", "Our list of phases has no other structure of this formula, so none was compared.", "In a crystal of molecules, the gap in r²SCAN+rVV10 was typically 35 to 45% narrower than by G₀W₀ in our tests."], "structure": {"cell": {"a": 6.954, "b": 7.388, "c": 7.931, "alpha": 58.54, "beta": 82.01, "gamma": 76.63}, "sites": [["C", "2i", 0.0313, 0.2401, 0.4731], ["C", "2i", 0.0649, 0.7681, 0.2057], ["C", "2i", 0.1211, 0.7554, 0.374], ["C", "2i", 0.2042, 0.7608, 0.0656], ["C", "2i", 0.3203, 0.7369, 0.3996], ["C", "2i", 0.4042, 0.7414, 0.0922], ["C", "2i", 0.4468, 0.2622, 0.0575], ["C", "2i", 0.461, 0.7304, 0.2601], ["H", "2i", 0.0898, 0.2155, 0.8151], ["H", "2i", 0.1557, 0.3359, 0.1208], ["H", "2i", 0.1576, 0.7691, 0.9364], ["H", "2i", 0.2178, 0.4564, 0.8675], ["H", "2i", 0.3641, 0.729, 0.5294], ["H", "2i", 0.3694, 0.9284, 0.7081], ["H", "2i", 0.3858, 0.2788, 0.7182], ["H", "2i", 0.391, 0.1788, 0.3445], ["O", "2i", 0.0295, 0.6966, 0.6951], ["O", "2i", 0.2102, 0.176, 0.522], ["N", "2i", 0.2599, 0.349, 0.01], ["N", "2i", 0.4997, 0.1769, 0.2414]], "relaxed_in": "r²SCAN+rVV10", "before_relaxation": {"source": "a measured one from the Crystallography Open Database", "space_group": "P-1", "cell": {"a": 6.931, "b": 7.59, "c": 7.735, "alpha": 60.94, "beta": 82.44, "gamma": 75.12}, "sites": [["C", "2i", 0.0298, 0.2431, 0.4736], ["C", "2i", 0.0686, 0.7711, 0.1993], ["C", "2i", 0.1244, 0.7539, 0.3728], ["C", "2i", 0.2079, 0.7661, 0.059], ["C", "2i", 0.3219, 0.7335, 0.4015], ["C", "2i", 0.4057, 0.7454, 0.0885], ["C", "2i", 0.4423, 0.2587, 0.0615], ["C", "2i", 0.4625, 0.729, 0.262], ["H", "2i", 0.0682, 0.2109, 0.8237], ["H", "2i", 0.168, 0.343, 0.102], ["H", "2i", 0.1697, 0.7755, 0.9419], ["H", "2i", 0.229, 0.442, 0.89], ["H", "2i", 0.3631, 0.7206, 0.518], ["H", "2i", 0.389, 0.922, 0.718], ["H", "2i", 0.4023, 0.283, 0.718], ["H", "2i", 0.41, 0.169, 0.335], ["O", "2i", 0.0319, 0.6839, 0.6975], ["O", "2i", 0.2069, 0.1715, 0.5257], ["N", "2i", 0.259, 0.3549, 0.0115], ["N", "2i", 0.4961, 0.1632, 0.2462]]}}, "values": {"formation_energy_eV_per_atom": -0.305, "energy_above_hull_meV_per_atom": 132, "cohesive_energy_eV_per_atom": 5.09, "band_gap_eV": 3.2, "gap_is_direct": true, "least_direct_gap_eV": 3.2, "density_g_per_cm3": 1.61, "volume_Å3_per_atom": 8.45, "magnetic_order": "none", "covalent_groups_of_non_metals_per_formula_unit": {"C8H8N2O2": 1}, "dimensions_of_bonding": 0, "is_polar": false, "nearest_neighbours_Å": {"H–N": 1.02, "C–H": 1.08, "C–O": 1.26, "C–N": 1.32, "C–C": 1.38}, "neighbours": {"C1": "2 O at 1.26 Å (125° apart) and 1 C at 1.50 Å", "C2, C4, C5 and C8": "1 H at 1.08 Å and 2 C at 1.38 to 1.40 Å (C–C–C 120 to 121°)", "C3 and C6": "3 C at 1.39 to 1.50 Å", "C7": "2 N at 1.32 Å (120° apart) and 1 C at 1.47 Å", "H1, H3, H5 and H7": "1 C at 1.08 Å", "H2, H4 and H6": "1 N at 1.02 to 1.04 Å, facing 1 O at 1.76 to 1.90 Å (N–H···O 147 to 176°)", "H8": "1 N at 1.04 Å, facing 1 O at 1.75 Å (N–H···O 179°)", "O1 and O2": "1 C at 1.26 Å", "N1 and N2": "2 H at 1.02 to 1.04 Å (117 to 118° apart) and 1 C at 1.32 Å"}, "lowest_mixture_of_other_formulas": [{"formula": "C", "share_of_atoms": 0.375}, {"formula": "NH3·H2O", "space_group": "Pbca", "share_of_atoms": 0.35, "formation_energy_eV_per_atom": -0.675}, {"formula": "NH4CH2O2N", "space_group": "Ibam", "share_of_atoms": 0.275, "formation_energy_eV_per_atom": -0.731, "structure_is_from": "the Materials Project"}], "energy_above_that_mixture_meV_per_atom": 132}, "measured": ["Measured at 100 K: a = 6.931 Å, b = 7.590 Å, c = 7.735 Å, α = 60.94°, β = 82.44° and γ = 75.12° (Nicks et al., Chemical Science, 2021; COD 1560186). The relaxed volume is 1.6% smaller. In the measured cell, the relaxed fractional coordinates put every atom but H within 0.11 Å of its measured place, and every H within 0.17 Å. A measured place of H is often rough, above all where it was found with X-rays, which hardly see H and put it too near the atom that it is bonded to.", "Measured: volume 9.07 Å³/atom (90 K, diffraction).", "Measured: volume 9.40 Å³/atom (293 K, diffraction).", "Measured: volume 9.05 Å³/atom (293 K, diffraction)."], "notes_on_the_results": {"notes": ["DFT reaches this structure both by itself and after a learned potential has taken the relaxation's first steps. No distortion of lower symmetry was looked for, except any that an order of spins or orbitals brings, so the crystal may be unstable against one.", "The strongest bonds, judged by their lengths, form separate C₈H₈O₂N₂ groups, and the shortest contact between those is H–O at 1.75 Å. Between atoms other than H it is O–N at 2.78 Å.", "No moments survive from a start with parallel spins.", "The band gap is direct, at Γ."]}, "run_times": {"relaxation_and_ground_state": ["The learned potential PET-MAD, first guess at the structure, which DFT may not use (40 atoms): 28 s on 4 vCPUs (AMD EPYC).", "r²SCAN+rVV10 single point, 2 runs (40 atoms, 36 k-points, spin-polarised): 12 to 18 s each on 16 vCPUs (Intel Xeon).", "r²SCAN+rVV10 relaxation, 5 runs (40 atoms): from 11 s (36 k-points, 2 steps) to 20 s (120 k-points, 2 steps) on 16 vCPUs, summing to 77 s.", "r²SCAN+rVV10 single point with band energies, 2 runs (40 atoms, 36 k-points): 6 s (bands at 15 k-points) and 21 s (bands at 124 k-points) on 16 vCPUs.", "Together these used 38 vCPU-minutes."]}}